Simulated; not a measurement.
{"formula": "SrCaSn6", "space_group": "P-6m2", "property": "plasma frequency and Fermi velocity", "method": {"name": "r²SCAN", "program": "The DFT code and BoltzTraP2 26.3.1", "known_error": "In our tests on 28 metals, its plasma frequencies missed the measured ones by 13% in the median and were mostly too high, most of all in the magnets Fe and FeSn, at 1.7 and 2.6 times the measured."}, "notes": ["BoltzTraP2 interpolated the bands from 1275 irreducible k-points. The sums over the Fermi surface are at 300 K, without spin–orbit coupling. The plasma frequency is Drude's, unscreened. All electrons are taken to have one mean free path λ, which isn't calculated. Correlations that make electrons heavier are left out.", "The remaining notes are on the crystal's structure and ground state.", "r²SCAN puts grey tin, the reference for Sn, about 0.1 eV per atom too far below white tin, the metal (against the real difference in Mehl et al., arXiv:2010.07168). So a metal's formation energy can be about 0.1 eV too high for each Sn atom, as our fit to measured intermetallics also finds, with a wide scatter. That changes its energy above the hull only where elemental Sn is a competing phase."], "values": {"plasma_frequency_eV": 5.46, "rms_fermi_velocity_1e5_m_per_s": 8.78, "resistivity_times_mean_free_path_1e-16_ohm_m2": 15.7, "lowest_plasma_frequency_eV": 3.88, "highest_plasma_frequency_eV": 7.7, "resistivity_times_mean_free_path_along_best_axis_1e-16_ohm_m2": 8.82, "resistivity_times_mean_free_path_along_worst_axis_1e-16_ohm_m2": 25.9}, "structure": {"cell": {"a": 6.892, "c": 5.549}, "sites": [["Sr", "1a", 0, 0, 0], ["Ca", "1d", "1/3", "2/3", 0.5], ["Sn", "3j", 0.5143, 0.4857, 0], ["Sn", "3k", 0.8159, 0.1841, 0.5]], "relaxed_in": "r²SCAN", "starting_structure": "a calculated one from the Alexandria database"}, "ground_state": {"method": "r²SCAN", "program": "dft", "energy_above_hull_meV_per_atom": 91, "magnetic_order": "none"}, "notes_on_the_results": {"notes": ["The plasma frequency is 3.88 eV in the ab plane and 7.70 along c, with a root mean square of 5.46. On their own k-mesh, these sums have 0.42 states per eV and atom at the Fermi level.", "The resistivity times λ is 25.9 × 10⁻¹⁶ Ω m² in the ab plane and 8.82 along c, with a harmonic mean of 15.7.", "The remaining notes are on the crystal's structure and ground state.", "Another structure of this formula, one built by analogy with a form of SrCaPb₆, in space group P4/mmm, lies 21 meV per atom below the crystal."]}, "run_times": {"this_property": ["r²SCAN single point with band energies, 2 runs (8 atoms, 252 k-points): 33 s (bands at 40 k-points) and 53 s (bands at 98 k-points) on 4 vCPUs (Intel Xeon).", "r²SCAN single point with band energies, 7 runs (8 atoms, 252 k-points): from 11 s (bands at 216 k-points) to 65 s (bands at 1,275 k-points) on 16 vCPUs (Intel Xeon), summing to 3.3 min.", "BoltzTraP2, band interpolation and Boltzmann transport, 5 runs (8 atoms, 5 bands): from 9 s (40 irreducible k-points) to 18 s (1,275 irreducible k-points) on 4 vCPUs (Intel Xeon), summing to 66 s.", "Together these used 63 vCPU-minutes."]}}